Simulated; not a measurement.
{"formula": "IrAl6Si2", "space_group": "P-62m", "property": "electric field gradients and quadrupole couplings", "method": {"name": "r²SCAN", "program": "dft", "known_error": "These runs use's own PAW data, which differ from the ground state's."}, "notes": ["The gradients are for atoms at rest. Vzz is the tensor's principal value of largest size. A coupling is the size of eQVzz/h, for the isotope's tabulated quadrupole moment Q (Stone, IAEA, INDC(NDS)-0833, 2021). A site's number counts its element's sites in the structure's order.", "Spin–orbit coupling is left out, which can move the gradients at and beside Ir. In our tests it moved some heavy elements' by next to nothing, and Bi's in Bi₂Se₃ by over half."], "structure": {"cell": {"a": 6.659, "c": 3.735}, "sites": [["Ir", "1a", 0, 0, 0], ["Al", "3f", 0.3839, 0, 0], ["Al", "3g", 0.7428, 0, 0.5], ["Si", "2d", "1/3", "2/3", 0.5]], "relaxed_in": "r²SCAN", "starting_structure": "a calculated one from the Alexandria database"}, "values": {"sites": {"Ir": {"Vzz_1e21_V_per_m2": 19.2, "asymmetry": 0.0, "Vzz_axis": "along c", "isotope": "191Ir", "quadrupole_coupling_size_MHz": 380, "highest_NQR_line_MHz": 190}, "Al1": {"Vzz_1e21_V_per_m2": -3.33, "asymmetry": 0.36, "isotope": "27Al", "quadrupole_coupling_size_MHz": 11.8, "highest_NQR_line_MHz": 3.46}, "Al2": {"Vzz_1e21_V_per_m2": 1.35, "asymmetry": 0.57, "isotope": "27Al", "quadrupole_coupling_size_MHz": 4.78, "highest_NQR_line_MHz": 1.36}, "Si": {"Vzz_1e21_V_per_m2": 1.6, "asymmetry": 0.0}}}, "ground_state": {"method": "r²SCAN", "program": "dft", "energy_above_hull_meV_per_atom": 70, "magnetic_order": "none"}, "notes_on_the_results": {"notes": ["By Löwdin's projections in the DFT code, Ir's d orbitals hold 8.24 electrons, and dxy + dx²−y² − (dxz + dyz)/2 − dz² is −0.03, with z along the axis of Vzz. These counts move charge from anions to cations, so they compare only between sites with like neighbours, and to about 0.03 electron. A positive imbalance makes Vzz more positive, but uneven p orbitals, which aren't counted, often outweigh it.", "The gradient at Ir is less sure than the known error says.", "At Al1, Al2 and Si, a coarser mesh of k-points may change the gradient by up to a quarter, or by 0.04 × 10²¹ V/m² where it is small."]}, "run_times": {"this_property": ["r²SCAN single point with electric field gradients (9 atoms, 3,234 k-points): 30 s on 4 vCPUs (Intel Xeon).", "r²SCAN single point with electric field gradients on a coarser k-mesh as a check (9 atoms, 1,700 k-points): 35 s on 4 vCPUs (Intel Xeon).", "r²SCAN single point (9 atoms, 832 k-points): 10 s on 4 vCPUs (AMD EPYC).", "Together these used 5.0 vCPU-minutes."]}}